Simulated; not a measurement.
{"formula": "CdFe2O4", "space_group": "Fd-3m", "property": "orbital make-up of the electronic states", "method": {"name": "r²SCAN+U (U = 2.5 eV on Fe), with Löwdin's projections of the states", "program": "our DFT code", "known_error": "In our tests on eleven compounds of Cr to Ni, VASP's U, which acts on other orbitals than our DFT code's, gave the d states 1 to 9 points more of the valence edge, in one made the lowest empty state another band's, and moved the d states' centre up by up to 0.4 eV and the anion's p down by up to 0.6 in the five where those were compared, while another choice of orbitals often changes a share by 10 to 60% of itself."}, "notes": ["Our DFT code projects the states on free atoms' orbitals, made orthogonal by Löwdin's method, and our own script averages over energy, so counts and shares are approximate.", "A shell's centre is the mean energy of the middle 80% of its filled states, over all its element's atoms, and its marks are the means around their 10% and 90% points. Its count includes its share of the bonds, so a formally empty shell has one too.", "What a shell has below the lowest energy that is counted, as in the 2s bands of N, O and F, is left out, so its count can be short.", "In our tests against measurement (in arXiv:1505.05245 and arXiv:2007.11150), r²SCAN put the d states of Zn and Cd 1.6 to 3.2 eV too high.", "Energies are from the valence-band top, and states are counted down to −12 eV, or −17 for Cd 4d. A shell may have gaps between its marks, so its centre is a mean and needn't be a level. Weight in a distant band can pull a mark far out, and the centre too.", "The U lowers the filled states of the shell that it acts on and raises the empty ones, so these figures depend on its size.", "The shares of the highest filled and the lowest empty state are means over any states that are degenerate with them. Those within 0.3 eV can differ, since a flatter band nearby can outweigh that state.", "The rest of the states lies in shells that aren't named, such as most elements' outer s, or in no orbital, as between the atoms. Most metals' empty p shells aren't projected on, so their neighbours' counts and shares take in part of that weight.", "The remaining notes are on the crystal's structure and ground state.", "In our tests on oxides, the gap in r²SCAN with a U missed measured ones by 0.5 eV on average, and was about as often too wide as too narrow.", "r²SCAN+U can choose the wrong magnetic order, or give one to a crystal that really has none."], "caution": "The crystal's structure or ground state is in some doubt; see the notes after the results.", "structure": {"origin_choice": 2, "cell": {"a": 8.733}, "sites": [["Cd", "8a", 0.125, 0.125, 0.125], ["Fe", "16d", 0.5, 0.5, 0.5], ["O", "32e", 0.2673, 0.2673, 0.2673]], "relaxed_in": "r²SCAN+U (U = 2.5 eV on Fe)", "starting_structure": "a calculated one from the Materials Project"}, "values": {"filled_shells": {"Cd 4d": {"electrons_per_atom": 9.9, "centre_eV": -6.7, "lower_mark_eV": -7.3, "upper_mark_eV": -4.5}, "Fe 3d": {"electrons_per_atom": 5.6, "centre_eV": -5.79, "lower_mark_eV": -7.2, "upper_mark_eV": -2.0}, "O 2p": {"electrons_per_atom": 5.2, "centre_eV": -2.76, "lower_mark_eV": -6.0, "upper_mark_eV": -0.5}}, "shares_within_0.3_eV_of_the_valence_band_top_percent": {"O 2p": 78, "Fe 3d": 17, "Cd 4d": 2, "the rest": 3}, "shares_within_0.3_eV_of_the_conduction_band_bottom_percent": {"Fe 3d": 91, "O 2p": 6, "the rest": 3}, "shares_of_the_highest_filled_state_percent": {"O 2p": 79, "Fe 3d": 17, "Cd 4d": 2, "the rest": 2}, "shares_of_the_lowest_empty_state_percent": {"Fe 3d": 92, "O 2p": 7, "the rest": 2}}, "ground_state": {"method": "r²SCAN+U", "program": "our DFT code", "energy_above_hull_meV_per_atom": 15, "magnetic_order": "antiferromagnetic"}, "notes_on_the_results": {"notes": ["The remaining notes are on the crystal's structure and ground state.", "In its magnetic order, a distortion strains the crystal by up to 0.5%, which is averaged out in the structure that is given."]}, "run_times": {"this_property": ["Our DFT code, r²SCAN+U single point with density of states (28 atoms, 48 k-points, 567-point k-mesh for the density of states, spin-polarised): 70 s on 16 vCPUs (AMD EPYC)."]}}